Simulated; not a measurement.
{"material": "amorphous TiO₂", "defect": "H in place of O", "method": "These results are calculated by density functional theory, in the hybrid HSE06 unless a key names another functional. The film is modelled by 6 periodic cells, with no surface, which were chosen from 8 for a low energy and a wide gap. First the learned potential PET-MAD-S 1.6 quenched them from the melt at about 50 K/ps, with springs to keep hot anions from pairing. r²SCAN then aged each by keeping whichever of over 100 local disturbances lowered it, and r²SCAN+rVV10 relaxed it to zero stress. Plain r²SCAN then relaxed its atoms once more. Each site is a random O atom of a cell. The film only relaxes about the defect, and isn't melted or annealed with it, so an impurity that was there during growth may be bonded otherwise. Our plane-wave PAW DFT code relaxed each charge at fixed volume and spin, first in r²SCAN (500 eV) from distorted starts and from the neighbouring charges' structures, and then in HSE06 (450 eV) from the best of those, at Γ. Spin–orbit coupling and zero-point motion are left out. Charged cells have Kumagai and Oba's correction, and vertical levels that of Gake et al., both in our own code, with the film's dielectric constants from perturbation theory in r²SCAN, at Γ in one to three of its cells.", "known_error": "In our tests, mostly on vacancies, H and main-group guests in oxides and nitrides, a site's thermodynamic level in HSE06 moved by 0.05 eV in VASP at the same structures (root mean square), by 0.2 in a cell four times as large, and by 0.2 with 60% more starts, which moved a mean of six sites by 0.1. Most hardly moved, and a few by 1 eV or more. Those starts moved HSE06's vertical levels by 0.4 eV, and formation energies in both HSE06 and r²SCAN by 0.2, apart from two sites in Si₃N₄. Where we compared them, HSE06's gaps of such cells lay from about 1.5 eV under measured ones (SiO₂ and AlN) to about 1 over (Nb₂O₅), so whether a level near an edge is in a real film's gap isn't settled.", "check_against_measurements": "In HSE06, eleven vertical levels in amorphous oxides were 0.9 eV from measured absorption, photoemission and detrapping energies (root mean square), which misses our bar of 0.6, though an absorption also has the attraction that these leave out. The error in a change was 1.2 eV, against 2.1 for predicting none. HSE06's thermodynamic levels in two silicate glasses failed against redox potentials in melts: under 80% of pairs were in order, and changes were worse than predicting none. A melt compensates each charge and these cells don't, and the errors follow the defect's charge, by about 1 eV for each unit.", "definitions": "A level is the Fermi level at which two relaxed charges are equal in energy, whatever barrier lies between them. A vertical level keeps the atoms of its first charge, and has no attraction between electron and hole. Each method's edges are its own highest filled and lowest empty levels of the same cell with nothing added. They can be tail states, and they and the film's own traps can lie on the miscoordinated atoms that a fast quench leaves. U is the level at which a charge gains an electron less that at which it loses one. It is given only at sites where every carrier is on or beside the defect, so its mean needn't be the difference of the mean levels. A carrier counts as spread if under about half of it lies in a sphere of 15 atoms' volume. So small a cell can't hold a shallow, hydrogen-like state. A state with no unpaired electron is spin-restricted. Each method has its own state of each charge, which is the lowest that it found, except that one with a spread carrier has to be 0.7 eV lower to count, and one with a carrier trapped elsewhere 0.5 eV. Charges that weren't tried can be lower, as the film itself can trap further carriers. A bond is any contact within 0.45 Å of the covalent radii's sum that no third atom bridges at over 80°. Formation energies have the Fermi level at the method's own valence edge, and exchange atoms with H₂ molecules and O₂ molecules. They leave out what the glass itself gained, where undoing the defect shows a gain. An atom's spin or share is that in its Voronoi cell.", "charges_tried": ["+1", "0", "−1"], "site": "1 of 6", "place_angstrom": [6.32, 6.72, 5.97], "bonds_of_the_O_that_was_there_in_r2scan": "Ti at 1.91, Ti at 1.98, Ti at 1.98 Å", "the_host_cells_atoms_by_number_of_bonds_in_r2scan": {"O": {"2": 14, "3": 55, "4": 3}, "Ti": {"4": 1, "5": 11, "6": 22, "7": 2}}, "structure_before_relaxing_made_from_the_r2scan_host": {"lattice_angstrom": [[10.664, 0.099, 0.021], [0.099, 10.546, 0.112], [0.021, 0.118, 11.075]], "positions_angstrom": {"O1": [8.8, 3.4, 10.56], "O2": [9.72, 7.33, 10.16], "O3": [4.75, 6.49, 8.78], "O4": [3.1, 1.81, 10.62], "O5": [5.94, 9.86, 2.09], "O6": [5.13, 2.06, 8.07], "O7": [6.82, 10.5, 8.27], "O8": [3.29, 4.92, 2.75], "O9": [7.16, 10.32, 5.16], "O10": [10.29, 5.09, 1.02], "O11": [1.79, 2.48, 8.04], "O12": [2.86, 7.14, 7.31], "O13": [4.77, 0.85, 5.67], "O14": [10.26, 10.37, 5.11], "O15": [7.7, 7.9, 4.35], "O16": [4.46, 7.49, 2.28], "O17": [3.17, 9.18, 0.49], "O18": [6.52, 1.99, 11.0], "O19": [8.03, 10.03, 11.21], "O20": [10.56, 7.24, 7.83], "O21": [1.97, 7.42, 9.89], "O22": [2.68, 9.36, 2.98], "O23": [3.44, 0.05, 8.22], "O24": [3.84, 6.53, 4.94], "O25": [1.55, 10.35, 9.68], "O26": [4.18, 1.03, 3.21], "O27": [5.15, 9.0, 4.48], "O28": [8.65, 10.0, 3.05], "O29": [1.54, 6.83, 1.8], "O30": [9.84, 3.79, 7.91], "O31": [1.67, 1.27, 3.7], "O32": [7.6, 3.96, 4.65], "O33": [9.68, 2.14, 3.57], "O34": [9.09, 7.87, 1.73], "O35": [2.23, 4.7, 11.14], "O36": [9.08, 6.11, 3.54], "O37": [8.79, 5.57, 6.03], "O38": [9.51, 9.46, 8.94], "O39": [1.17, 9.17, 7.6], "O40": [0.3, 9.16, 2.86], "O41": [4.83, 3.27, 4.34], "O42": [8.1, 3.45, 1.87], "O43": [4.47, 4.78, 6.66], "O44": [0.3, 9.07, 0.34], "O45": [8.47, 1.62, 6.17], "O46": [6.2, 7.94, 11.08], "O47": [2.41, 3.32, 5.16], "O48": [3.74, 4.14, 9.2], "O49": [6.92, 1.63, 3.42], "O50": [5.19, 10.28, 10.47], "O51": [0.47, 2.68, 10.43], "O52": [5.61, 3.86, 1.54], "O53": [7.49, 5.64, 0.33], "O54": [6.21, 4.44, 9.73], "O55": [10.56, 7.53, 4.98], "O56": [2.18, 8.62, 5.2], "O57": [9.71, 1.13, 1.04], "O58": [5.24, 8.75, 7.02], "O59": [1.5, 4.92, 8.7], "O60": [6.12, 5.5, 3.34], "O61": [4.41, 6.05, 11.19], "O62": [0.78, 4.79, 3.56], "O63": [0.85, 3.05, 1.94], "O64": [8.29, 8.88, 6.92], "O65": [8.31, 1.38, 9.09], "O66": [10.45, 3.67, 5.52], "O67": [1.2, 5.61, 6.14], "O68": [10.38, 1.09, 7.86], "O69": [7.39, 6.85, 8.74], "O70": [2.15, 0.57, 5.9], "O71": [7.06, 3.81, 7.34], "Ti72": [9.82, 2.92, 1.1], "Ti73": [3.1, 5.91, 9.79], "Ti74": [6.64, 3.42, 3.13], "Ti75": [5.33, 3.8, 8.12], "Ti76": [3.32, 10.65, 10.24], "Ti77": [4.73, 5.55, 1.94], "Ti78": [8.93, 7.76, 8.34], "Ti79": [7.44, 5.97, 4.61], "Ti80": [0.98, 4.05, 7.27], "Ti81": [3.41, 1.68, 4.71], "Ti82": [3.72, 8.1, 3.95], "Ti83": [9.38, 8.11, 3.58], "Ti84": [5.81, 10.7, 3.7], "Ti85": [1.64, 8.59, 1.57], "Ti86": [0.62, 2.85, 3.87], "Ti87": [0.65, 8.61, 9.5], "Ti88": [4.6, 6.89, 6.95], "Ti89": [1.29, 10.05, 4.34], "Ti90": [9.83, 2.5, 9.2], "Ti91": [6.24, 6.41, 10.04], "Ti92": [1.54, 0.41, 7.6], "Ti93": [1.39, 4.95, 1.73], "Ti94": [1.28, 7.54, 6.52], "Ti95": [9.12, 6.42, 0.58], "Ti96": [3.77, 4.58, 4.9], "Ti97": [5.05, 0.29, 7.38], "Ti98": [10.35, 5.62, 4.93], "Ti99": [9.4, 9.91, 1.3], "Ti100": [5.06, 8.83, 0.93], "Ti101": [8.68, 0.77, 4.37], "Ti102": [2.23, 3.2, 9.84], "Ti103": [8.46, 3.6, 6.33], "Ti104": [6.75, 8.65, 5.86], "Ti105": [7.0, 3.58, 0.18], "Ti106": [6.84, 0.49, 10.09], "Ti107": [8.76, 10.77, 7.73], "H108": [6.32, 6.72, 5.97]}}, "gap_in_hse06_ev": 4.27, "gap_in_r2scan_ev": 3.01, "levels": [{"charges": "+1/0", "above_valence_edge_in_hse06_ev": 3.78, "below_conduction_edge_in_hse06_ev": 0.49, "above_valence_edge_in_r2scan_ev": 2.93, "notes_on_hse06": ["Here the spin changes on the atoms beside the H, and hardly on the H itself."]}, {"charges": "0/−1", "above_valence_edge_in_hse06_ev": 3.32, "below_conduction_edge_in_hse06_ev": 0.95, "above_valence_edge_in_r2scan_ev": 2.99, "notes_on_hse06": ["Here a carrier lies mainly on the film's atoms beyond the defect's first neighbours at charge −1, in a trap that the film has anyway or that the defect made."]}, {"charges": "+1/−1", "above_valence_edge_in_hse06_ev": 3.55, "below_conduction_edge_in_hse06_ev": 0.72, "above_valence_edge_in_r2scan_ev": 2.96, "notes_on_hse06": ["Here a carrier lies mainly on the film's atoms beyond the defect's first neighbours at charge −1, in a trap that the film has anyway or that the defect made."]}], "vertical_levels": [{"from_charge": "0", "to_charge": "+1", "above_valence_edge_in_hse06_ev": 2.74, "below_conduction_edge_in_hse06_ev": 1.53}], "states_in_hse06": [{"charge": "+1", "unpaired_electrons": 0, "lowest_of_the_charges_tried_at_fermi_levels": "below 3.55 eV", "formation_energy_in_hse06_ev": 0.56, "formation_energy_in_r2scan_ev": 1.57, "correction_included_in_hse06_ev": -0.01, "bonds_of_the_added_H": "Ti at 1.93, Ti at 2.02, Ti at 2.18 Å", "unpaired_electrons_tried_in_either_method": [0], "starts": {"HSE06": 1, "r²SCAN": 6}, "largest_force_ev_per_angstrom": 0.048, "relaxed_positions_of_atoms_that_moved_over_0.15_angstrom": {"O58": [5.31, 8.53, 6.96], "Ti97": [5.05, 0.49, 7.43]}}, {"charge": "0", "unpaired_electrons": 1, "carriers": "on or beside the defect", "formation_energy_in_hse06_ev": 4.34, "formation_energy_in_r2scan_ev": 4.5, "bonds_of_the_added_H": "Ti at 1.93, Ti at 2.00, Ti at 2.10 Å", "atoms_with_most_spin": [{"atom": "Ti79", "spin": 0.8, "from_the_added_atom_angstrom": 1.9, "bonds": "H at 1.93, O at 1.95, O at 1.96, O at 2.02, O at 2.06, O at 2.06 Å"}], "other_minima": [{"uncorrected_energy_over_this_in_hse06_ev": -0.26, "unpaired_electrons": 1, "carriers": "some trapped elsewhere in the film"}], "unpaired_electrons_tried_in_either_method": [1], "starts": {"HSE06": 3, "r²SCAN": 9}, "largest_force_ev_per_angstrom": 0.037, "relaxed_positions_of_atoms_that_moved_over_0.15_angstrom": {"O58": [5.29, 8.59, 6.97], "O60": [5.98, 5.42, 3.42], "Ti96": [3.89, 4.57, 4.79], "Ti97": [5.04, 0.46, 7.42]}}, {"charge": "−1", "unpaired_electrons": 2, "carriers": "some trapped elsewhere in the film", "lowest_of_the_charges_tried_at_fermi_levels": "above 3.55 eV", "formation_energy_in_hse06_ev": 7.66, "formation_energy_in_r2scan_ev": 7.49, "correction_included_in_hse06_ev": 0.11, "bonds_of_the_added_H": "Ti at 1.91, Ti at 2.04, Ti at 2.24 Å", "atoms_with_most_spin": [{"atom": "Ti107", "spin": 0.87, "from_the_added_atom_angstrom": 5.0, "bonds": "O at 1.98, O at 2.03, O at 2.05, O at 2.10, O at 2.15, O at 2.15 Å"}, {"atom": "Ti73", "spin": 0.86, "from_the_added_atom_angstrom": 5.2, "bonds": "O at 1.97, O at 2.06, O at 2.07, O at 2.13, O at 2.14, O at 2.16, O at 2.47 Å"}], "other_minima": [{"uncorrected_energy_over_this_in_hse06_ev": 0.82, "unpaired_electrons": 0}], "unpaired_electrons_tried_in_either_method": [0, 2], "starts": {"HSE06": 2, "r²SCAN": 14}, "largest_force_ev_per_angstrom": 0.022, "relaxed_positions_of_atoms_that_moved_over_0.15_angstrom": {"O3": [4.9, 6.21, 8.64], "O6": [5.23, 2.23, 8.17], "O12": [2.82, 7.06, 7.49], "O21": [1.87, 7.52, 9.95], "O41": [4.97, 3.4, 4.23], "O45": [8.43, 1.74, 6.07], "O47": [2.48, 3.25, 4.98], "O58": [5.3, 8.38, 6.92], "O60": [6.22, 5.59, 3.22], "O71": [7.01, 3.95, 7.25], "Ti75": [5.31, 4.04, 8.17], "Ti79": [7.56, 5.94, 4.44], "Ti81": [3.28, 1.56, 4.76], "Ti88": [4.46, 6.75, 6.89], "Ti96": [3.81, 4.56, 4.74], "Ti97": [5.08, 0.62, 7.48], "Ti107": [8.77, 10.69, 7.6], "H108": [6.41, 6.62, 5.8]}}]}